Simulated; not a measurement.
{"material": "amorphous Si₇₈Mg₂₂ oxynitride with 44% N", "family": "silicate glasses and oxynitrides", "design": {"base": "Si", "second": "Mg", "second_percent": 22, "third": null, "third_percent": 0, "fourth": null, "fourth_percent": 0, "nitrogen": 44}, "nominal_atomic_percent": {"Mg": 8.95, "N": 26.11, "O": 33.23, "Si": 31.72}, "method": "One cell of this glass, which learned potentials quenched from the melt and DFT then relaxed. One cell's values scatter about the glass's. Springs kept the hot anions from pairing. So fast a quench leaves more disorder than a real glass has, and the composition may really crystallise or unmix. VASP then calculated the cells in r²SCAN+rVV10 at one k-point, without spin. A cell counts as relaxed if no force is over 0.15 eV/Å. A learned potential proposes how the ions follow a strain or a field, and directions in which it slides are pinned. That can leave one cell's modulus a fifth too high. The moduli are Voigt's averages, an upper bound. Neighbours are counted within 1.32 times the cation's usual distance to its three nearest anions, and their means are over the cations. The mean bond length averages each kind of bond's median. The formation energy is from the elements' crystals and molecules, whose runs had their own cutoff and k-meshes, with no correction. The electrons' responses are plain r²SCAN's. The spectrum is of independent electrons on a finer mesh, with the empty bands raised by HSE06's shift. Tauc's line is fitted where α is 30,000 to 200,000 per cm, and no gap is given where it ends well below the cells' lowest transitions. The index is at 633 nm, from ε∞ in a finite field, with that spectrum's dispersion.", "check_against_measurements": {"summary": "Against measurements on dense films and bulk glasses of oxides and oxynitrides, this method's mean error, and its root-mean-square error in a change, were: density 1% low and 5% (45 cases); Young's modulus 18% low and 21% (29 cases); index 1% high and 3% (34 cases); dielectric constant κ 3% low and 37% (76 cases); Tauc gap 13% low and 23% (31 cases, and 1 with no value). Over amorphous materials of all sorts, they were 1% high and 2% for 50 bond lengths, and 1% high and 13% for 53 coordination numbers. No formation energy or thermal conductivity was compared.", "properties": {"density": {"bar": "met", "least_change_taken_as_resolved": "12%"}, "Young's modulus": {"bar": "missed, with an error in a change of 21% (23% among films), against a bar of 11% and 64% for predicting no change", "least_change_taken_as_resolved": "26%"}, "refractive index": {"bar": "missed, with an error in a change of 4.1% among films, against a bar of 3.5% and 19% for predicting no change", "least_change_taken_as_resolved": "7%"}, "dielectric constant κ": {"bar": "missed, with an error in a change of 37% (45% among films), against a bar of 15% and 90% for predicting no change", "least_change_taken_as_resolved": "45%"}, "Tauc gap": {"bar": "missed, with an error in a change of 23%, against a bar of 9% and 39% for predicting no change", "least_change_taken_as_resolved": "26%"}, "mean bond length": {"bar": "missed, with an error in a change of 2.7% among films, against a bar of 2% and 22% for predicting no change", "least_change_taken_as_resolved": "4%"}, "mean coordination number": {"bar": "missed, with an error in a change of 13% (15% among films), against a bar of 10% and 69% for predicting no change", "least_change_taken_as_resolved": "17%"}}}, "atoms_in_the_cell": {"Mg": 9, "N": 26, "O": 32, "Si": 31}, "density_g_per_cm3": 2.761, "youngs_modulus_gpa": 138.108, "mean_coordination": 4.1, "mean_bond_length_angstrom": 1.777, "formation_energy_ev_per_atom": -2.047, "static_dielectric_constant": 7.757, "refractive_index": 1.753, "tauc_gap_ev": 5.068, "bulk_modulus_gpa": 94.539, "shear_modulus_gpa": 54.956, "electronic_dielectric_constant": 3.008, "hse06_gap_between_levels_at_gamma_ev": 4.191, "failures": [], "structure_from_the_learned_potential": {"cubic_cell_side_angstrom": 10.588, "positions_angstrom": {"Mg": [[2.001, 8.503, 4.188], [10.476, 3.59, 9.28], [7.115, 7.921, 6.691], [1.86, 7.564, 10.301], [0.652, 5.118, 4.234], [5.533, 4.4, 7.303], [8.966, 8.963, 9.419], [4.159, 9.996, 8.68], [4.012, 5.854, 4.442]], "N": [[5.172, 3.612, 1.066], [9.71, 9.34, 5.067], [4.748, 3.611, 5.592], [5.795, 8.652, 2.369], [1.09, 5.203, 8.499], [7.313, 2.902, 3.866], [6.989, 9.855, 5.175], [9.321, 7.412, 1.39], [2.885, 8.082, 8.572], [1.495, 9.865, 6.542], [9.681, 4.353, 5.309], [2.836, 10.19, 3.261], [5.498, 9.432, 10.091], [7.047, 4.76, 5.988], [6.099, 0.995, 1.676], [5.936, 3.214, 8.852], [10.339, 7.355, 9.516], [9.517, 4.728, 0.089], [2.612, 1.637, 5.391], [9.493, 10.117, 7.777], [5.555, 7.584, 4.913], [8.006, 8.117, 3.379], [3.986, 1.74, 10.521], [4.576, 9.863, 6.645], [0.202, 7.104, 3.83], [0.452, 7.646, 6.961]], "O": [[0.945, 8.946, 1.995], [2.667, 0.789, 8.396], [3.271, 8.456, 1.06], [9.637, 4.031, 2.777], [7.372, 4.989, 1.759], [1.192, 2.377, 9.958], [7.114, 0.888, 9.7], [4.83, 6.243, 1.534], [8.963, 1.239, 5.688], [8.262, 2.506, 1.333], [0.458, 1.709, 7.2], [2.991, 7.754, 5.879], [7.371, 8.077, 8.618], [6.42, 1.207, 7.075], [3.318, 7.287, 3.295], [3.433, 4.2, 9.621], [7.054, 7.265, 0.461], [5.532, 4.874, 3.52], [5.06, 0.904, 4.598], [8.604, 6.937, 5.661], [3.723, 5.565, 7.619], [2.415, 4.532, 4.77], [5.104, 6.736, 9.618], [9.192, 5.603, 7.685], [8.423, 0.592, 3.233], [7.912, 9.639, 0.768], [2.62, 3.335, 7.217], [3.719, 2.06, 2.814], [0.946, 6.434, 1.132], [5.213, 7.455, 7.293], [8.607, 2.237, 8.134], [2.071, 0.046, 0.393]], "Si": [[6.446, 8.598, 3.927], [9.977, 6.336, 0.236], [8.837, 3.6, 4.132], [3.508, 0.943, 4.025], [6.528, 10.503, 0.307], [2.374, 9.732, 1.718], [8.517, 10.556, 4.751], [2.567, 4.543, 8.287], [6.254, 7.935, 9.815], [4.385, 7.716, 2.119], [1.89, 0.942, 6.854], [8.671, 4.089, 1.354], [9.501, 1.148, 7.258], [5.75, 4.968, 1.883], [4.721, 3.269, 10.015], [5.742, 0.248, 5.93], [10.425, 9.276, 6.644], [8.603, 5.314, 6.19], [6.156, 3.947, 4.777], [7.743, 8.154, 1.656], [2.017, 8.331, 7.127], [2.377, 1.355, 10.007], [4.577, 8.315, 6.02], [7.447, 1.689, 2.504], [4.69, 2.014, 1.509], [4.136, 6.952, 8.377], [3.109, 3.303, 5.633], [6.959, 1.93, 8.474], [0.212, 7.505, 2.182], [9.317, 7.793, 4.42], [10.579, 6.424, 8.117]]}}, "structure_relaxed_by_dft": {"cubic_cell_side_angstrom": 10.574, "positions_angstrom": {"Mg": [[2.004, 8.455, 4.177], [10.437, 3.568, 9.247], [7.088, 7.858, 6.669], [1.812, 7.633, 10.31], [0.646, 5.103, 4.206], [5.512, 4.434, 7.288], [8.942, 8.953, 9.401], [4.176, 9.991, 8.667], [4.0, 5.825, 4.456]], "N": [[5.179, 3.6, 1.066], [9.707, 9.34, 5.063], [4.729, 3.626, 5.593], [5.81, 8.613, 2.366], [1.052, 5.164, 8.458], [7.293, 2.893, 3.859], [6.986, 9.867, 5.15], [9.308, 7.378, 1.4], [2.87, 8.075, 8.578], [1.492, 9.867, 6.561], [9.68, 4.346, 5.316], [2.817, 10.164, 3.275], [5.503, 9.399, 10.07], [7.037, 4.763, 5.968], [6.087, 0.976, 1.677], [5.924, 3.242, 8.83], [10.325, 7.346, 9.503], [9.496, 4.71, 0.079], [2.599, 1.636, 5.382], [9.47, 10.12, 7.774], [5.577, 7.582, 4.933], [8.015, 8.114, 3.376], [3.988, 1.74, 10.5], [4.588, 9.859, 6.636], [0.227, 7.107, 3.828], [0.443, 7.644, 6.951]], "O": [[0.944, 8.921, 1.945], [2.678, 0.795, 8.383], [3.275, 8.446, 1.067], [9.624, 4.007, 2.784], [7.377, 4.986, 1.784], [1.183, 2.367, 9.939], [7.087, 0.9, 9.677], [4.835, 6.231, 1.508], [8.952, 1.251, 5.685], [8.247, 2.496, 1.324], [0.453, 1.724, 7.198], [2.986, 7.758, 5.871], [7.372, 8.037, 8.587], [6.42, 1.239, 7.052], [3.336, 7.26, 3.297], [3.408, 4.192, 9.624], [7.065, 7.241, 0.446], [5.508, 4.863, 3.511], [5.043, 0.914, 4.589], [8.608, 6.928, 5.648], [3.691, 5.553, 7.617], [2.396, 4.526, 4.772], [5.11, 6.698, 9.596], [9.152, 5.607, 7.686], [8.446, 0.599, 3.218], [7.914, 9.623, 0.748], [2.626, 3.307, 7.223], [3.697, 2.052, 2.798], [0.954, 6.412, 1.115], [5.183, 7.441, 7.295], [8.6, 2.261, 8.135], [2.077, 0.036, 0.383]], "Si": [[6.456, 8.592, 3.928], [9.958, 6.315, 0.232], [8.817, 3.596, 4.147], [3.489, 0.942, 4.022], [6.521, 10.485, 0.297], [2.373, 9.721, 1.722], [8.519, 10.551, 4.74], [2.54, 4.522, 8.288], [6.257, 7.903, 9.788], [4.39, 7.691, 2.111], [1.888, 0.959, 6.855], [8.666, 4.077, 1.355], [9.483, 1.162, 7.257], [5.751, 4.959, 1.877], [4.715, 3.281, 10.001], [5.745, 0.264, 5.916], [10.406, 9.279, 6.644], [8.595, 5.307, 6.186], [6.139, 3.938, 4.767], [7.733, 8.137, 1.654], [2.007, 8.328, 7.127], [2.38, 1.354, 9.989], [4.574, 8.313, 6.015], [7.438, 1.679, 2.5], [4.688, 2.005, 1.506], [4.11, 6.935, 8.385], [3.096, 3.297, 5.632], [6.945, 1.955, 8.458], [0.217, 7.478, 2.173], [9.326, 7.792, 4.415], [10.554, 6.412, 8.103]]}}, "run_times": ["melt and quench on the learned potential PET-MAD-S 1.6 (with VASP's single points, to correct its pressure), 6 runs (98 to 101 atoms): 5,569 to 7,616 s each on 4 vCPUs (AMD EPYC).", "r²SCAN+rVV10 relaxation in VASP, 6 runs (98 to 101 atoms): 191 to 432 s each on 16 vCPUs (AMD EPYC, Intel Xeon).", "r²SCAN response to a field in VASP, 4 runs (98 to 101 atoms): 407 to 1,192 s each on 16 vCPUs (AMD EPYC, Intel Xeon).", "r²SCAN+rVV10 force constants in VASP, 4 runs (98 to 101 atoms): 430 to 804 s each on 16 vCPUs (AMD EPYC, Intel Xeon).", "r²SCAN+rVV10 elastic constants in VASP, 6 runs (98 to 101 atoms): 643 to 4,862 s each on 16 vCPUs (AMD EPYC, Intel Xeon).", "HSE06 levels in VASP, 4 runs (98 to 101 atoms): 82 to 197 s each on 16 vCPUs (AMD EPYC).", "r²SCAN optical spectrum in VASP, 4 runs (98 to 101 atoms): 318 to 727 s each on 16 vCPUs (AMD EPYC)."]}